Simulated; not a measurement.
{"formula": "CoPt9Ga2", "space_group": "P4/mmm", "property": "electric field gradients and quadrupole couplings", "method": {"name": "r²SCAN", "program": "dft", "known_error": "These runs use the DFT code's usual PAW data, as the ground state did."}, "notes": ["The gradients are for atoms at rest. Vzz is the tensor's principal value of largest size. A coupling is the size of eQVzz/h, for the isotope's tabulated quadrupole moment Q (Stone, IAEA, INDC(NDS)-0833, 2021). A site's number counts its element's sites in the structure's order.", "Spin–orbit coupling is left out, which can move the gradients at and beside Pt. In our tests it moved some heavy elements' by next to nothing, and Bi's in Bi₂Se₃ by over half.", "The gradients are those of the magnetic state, whose order, uneven filling of the orbitals or slight distortion can give a site a gradient or an asymmetry that the structure's symmetry forbids. Where it makes a site's atoms differ, the largest is given. An NQR line leaves out the hyperfine field of that order, which would split it.", "The remaining notes are on the crystal's structure and ground state.", "r²SCAN puts the magnetic metals Cr, Fe and Co too low in energy beside many of their compounds, so one that has been made can seem unstable, most of all where that element is among its competing phases.", "r²SCAN can give a metal moments that are too large, or that the real one lacks, and can choose the wrong order."], "caution": "Some of these results are doubtful; see the notes after them.", "structure": {"cell": {"a": 3.894, "c": 11.711}, "sites": [["Co", "1a", 0, 0, 0], ["Pt", "1c", 0.5, 0.5, 0], ["Pt", "2e", 0, 0.5, 0.5], ["Pt", "2h", 0.5, 0.5, 0.3324], ["Pt", "4i", 0, 0.5, 0.1639], ["Ga", "2g", 0, 0, 0.3329]], "relaxed_in": "r²SCAN", "starting_structure": "a calculated one from the Alexandria database"}, "values": {"sites": {"Co": {"Vzz_1e21_V_per_m2": -3.42, "asymmetry": 0.0, "isotope": "59Co", "quadrupole_coupling_size_MHz": 34.7, "highest_NQR_line_MHz": 7.44}, "Pt1": {"Vzz_1e21_V_per_m2": -7.45, "asymmetry": 0.0, "Vzz_axis": "along c"}, "Pt2": {"Vzz_1e21_V_per_m2": -14.1, "asymmetry": 0.13, "Vzz_axis": "at right angles to c"}, "Pt3": {"Vzz_1e21_V_per_m2": -12.7, "asymmetry": 0.0, "Vzz_axis": "along c"}, "Pt4": {"Vzz_1e21_V_per_m2": -8.94, "asymmetry": 0.18, "Vzz_axis": "at right angles to c"}, "Ga": {"Vzz_1e21_V_per_m2": 0.13, "asymmetry": 0.0, "isotope": "69Ga", "quadrupole_coupling_size_MHz": 0.542, "highest_NQR_line_MHz": 0.271}}}, "ground_state": {"method": "r²SCAN", "program": "dft", "energy_above_hull_meV_per_atom": 23, "magnetic_order": "ferromagnetic"}, "notes_on_the_results": {"notes": ["At Pt1, a coarser mesh of k-points changes the gradient by 6%.", "By Löwdin's projections in the DFT code, Pt2's d orbitals hold 8.95 electrons, and dxy + dx²−y² − (dxz + dyz)/2 − dz² is +0.05, with z along the axis of Vzz; Pt3's d orbitals hold 8.96 electrons, and dxy + dx²−y² − (dxz + dyz)/2 − dz² is +0.05, with z along the axis of Vzz; Pt4's d orbitals hold 8.97 electrons, and dxy + dx²−y² − (dxz + dyz)/2 − dz² is +0.07, with z along the axis of Vzz. These counts move charge from anions to cations, so they compare only between sites with like neighbours, and to about 0.03 electron. A positive imbalance makes Vzz more positive, but uneven p orbitals, which aren't counted, often outweigh it.", "The gradient at Pt1, Pt2, Pt3 and Pt4 is what is left of large parts that cancel.", "At Co and Ga, a coarser mesh of k-points may change the gradient by up to a quarter, or by 0.04 × 10²¹ V/m² where it is small.", "We haven't compared a gradient at Pt1, Pt2, Pt3 and Pt4 with measurement, so the known error doesn't cover it."]}, "run_times": {"this_property": ["r²SCAN single point with electric field gradients (12 atoms, 1,024 k-points, spin-polarised): 41 s on 16 vCPUs (Intel Xeon).", "r²SCAN single point with electric field gradients on a coarser k-mesh as a check (12 atoms, 486 k-points, spin-polarised): 1.8 min on 4 vCPUs (Intel Xeon).", "r²SCAN single point (12 atoms, 800 k-points, spin-polarised): 28 s on 16 vCPUs (AMD EPYC).", "Together these used 26 vCPU-minutes."]}}